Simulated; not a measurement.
{"formula": "Sr2(HF)2(HF2)2(PF6)F", "space_group": "P4_122", "property": "electric field gradients and quadrupole couplings", "method": {"name": "r²SCAN", "program": "dft", "known_error": "In our tests on 74 crystals, 83 quadrupole couplings of various elements lay typically 10% from the measured ones, and within 25% four times in five, though small ones can be far off."}, "notes": ["The gradients are for atoms at rest. Vzz is the tensor's principal value of largest size. A coupling is the size of eQVzz/h, for the isotope's tabulated quadrupole moment Q (Stone, IAEA, INDC(NDS)-0833, 2021). A site's number counts its element's sites in the structure's order.", "Our tests had no ²H.", "The remaining notes are on the crystal's structure and ground state.", "The gap of a halide in r²SCAN is typically 25 to 35% too narrow, by our tests."], "caution": "Some of these results are doubtful; see the notes after them.", "values": {"sites": {"Sr": {"Vzz_1e21_V_per_m2": 6.81, "asymmetry": 0.43, "isotope": "87Sr", "quadrupole_coupling_size_MHz": 50.2, "highest_NQR_line_MHz": 8.24}, "P": {"Vzz_1e21_V_per_m2": -0.145, "asymmetry": 0.8}, "H1": {"Vzz_1e21_V_per_m2": 0.94, "asymmetry": 0.02, "Vzz_axis": "towards a neighbouring F", "isotope": "2H", "quadrupole_coupling_size_MHz": 0.065, "highest_NQR_line_MHz": 0.049}, "H2": {"Vzz_1e21_V_per_m2": 2.44, "asymmetry": 0.03, "Vzz_axis": "towards a neighbouring F", "isotope": "2H", "quadrupole_coupling_size_MHz": 0.168, "highest_NQR_line_MHz": 0.127}, "F1": {"Vzz_1e21_V_per_m2": -4.28, "asymmetry": 0.22}, "F2": {"Vzz_1e21_V_per_m2": 20.1, "asymmetry": 0.01}, "F3": {"Vzz_1e21_V_per_m2": 9.91, "asymmetry": 0.34}, "F4": {"Vzz_1e21_V_per_m2": 20.0, "asymmetry": 0.04}, "F5": {"Vzz_1e21_V_per_m2": 20.0, "asymmetry": 0.02}, "F6": {"Vzz_1e21_V_per_m2": 11.5, "asymmetry": 0.23}, "F7": {"Vzz_1e21_V_per_m2": 18.9, "asymmetry": 0.1}}}, "structure": {"cell": {"a": 7.371, "c": 17.915}, "sites": [["Sr", "8d", 0.2574, 0.2613, 0.041], ["P", "4a", 0, 0.7711, 0], ["H", "8d", 0.1115, 0.3613, 0.8734], ["H", "8d", 0.3848, 0.4662, 0.1933], ["F", "4b", 0.5, 0.487, 0], ["F", "8d", 0.0508, 0.2276, 0.5878], ["F", "8d", 0.0635, 0.2894, 0.9274], ["F", "8d", 0.0722, 0.1508, 0.2645], ["F", "8d", 0.1508, 0.3826, 0.4849], ["F", "8d", 0.1602, 0.4313, 0.8223], ["F", "8d", 0.2937, 0.4435, 0.1543]], "relaxed_in": "r²SCAN", "starting_structure": "a measured one from the Crystallography Open Database"}, "ground_state": {"method": "r²SCAN", "program": "dft", "energy_above_hull_meV_per_atom": 0, "magnetic_order": "none"}, "notes_on_the_results": {"notes": ["Where the asymmetry is near 1, Vzz's sign and axis say little."]}, "run_times": {"this_property": ["r²SCAN single point with electric field gradients (80 atoms, 75 k-points): 29 s on 16 vCPUs (AMD EPYC)."]}}